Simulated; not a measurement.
{"formula": "ScFe2BP", "space_group": "I4mm", "property": "magnetic moments under pressure", "method": {"name": "r²SCAN, from cells of slightly less and more volume with the shape and atoms relaxed, at 0 K", "program": "dft", "known_error": "In our tests of r²SCAN on three strongly magnetic metals, the net moment's fall with pressure was within 12% of the measured one in two of them, but three times too small in YFe₂, and in 29 crystals whose d ln m/d ln V was 1 or more, another meta-GGA found no magnetic order in half, and typically differed by a factor of two in the rest."}, "notes": ["The remaining notes are on the crystal's structure and ground state.", "r²SCAN puts the magnetic metals Cr, Fe and Co too low in energy beside many of their compounds, so one that has been made can seem unstable, most of all where that element is among its competing phases.", "r²SCAN can give a metal moments that are too large, or that the real one lacks, and can choose the wrong order."], "values": {"log_moment_slope_with_log_volume": 1.19, "hydrostatic_bulk_modulus_GPa": 156}, "structure": {"cell": {"a": 3.539, "c": 9.597}, "sites": [["Sc", "2a", 0, 0, 0], ["Fe", "4b", 0, 0.5, 0.2385], ["B", "2a", 0, 0, 0.6025], ["P", "2a", 0, 0, 0.3973]], "relaxed_in": "r²SCAN", "starting_structure": "a calculated one from the Open Quantum Materials Database"}, "ground_state": {"method": "r²SCAN", "program": "dft", "energy_above_hull_meV_per_atom": 143, "magnetic_order": "ferromagnetic"}, "notes_on_the_results": {"notes": ["With 2% less and more volume (steps of 0.02 in ln V), and the shape and atoms relaxed, in the same magnetic order, the pressure changes by +3.17 and −3.06 GPa, which is a bulk modulus of 156 GPa. Each 1% of volume changes a by 0.34% and c by 0.31%.", "The integral of the spin density's size, which is 1.12 μB per atom, changes by −2.66% when squeezed and by +2.09% when stretched, so d ln m/d ln V is 1.19. The net moment changes by −0.115 and +0.078 μB per formula unit."]}, "run_times": {"this_property": ["r²SCAN relaxation in a fixed cell, 5 runs (5 atoms, 1,600 k-points, spin-polarised): from 10 s (4 steps) to 22 s (3 steps) on 16 vCPUs, summing to 84 s."]}}